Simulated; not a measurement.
{"material": "amorphous Zr₅₈La₂₅Hf₁₇ oxide", "family": "amorphous high-κ oxides", "design": {"base": "Zr", "second": "Hf", "second_percent": 17, "third": "La", "third_percent": 25, "fourth": null, "fourth_percent": 0, "nitrogen": 0}, "nominal_atomic_percent": {"Hf": 5.91, "La": 8.7, "O": 65.22, "Zr": 20.17}, "method": "One cell of this glass, which learned potentials quenched from the melt and DFT then relaxed. One cell's values scatter about the glass's. Springs kept the hot anions from pairing. So fast a quench leaves more disorder than a real glass has, and the composition may really crystallise or unmix. VASP then calculated the cells in r²SCAN+rVV10 at one k-point, without spin. A cell counts as relaxed if no force is over 0.15 eV/Å. A learned potential proposes how the ions follow a strain or a field, and directions in which it slides are pinned. That can leave one cell's modulus a fifth too high. The moduli are Voigt's averages, an upper bound. Neighbours are counted within 1.32 times the cation's usual distance to its three nearest anions, and their means are over the cations. The mean bond length averages each kind of bond's median. The formation energy is from the elements' crystals and molecules, whose runs had their own cutoff and k-meshes, with no correction. The electrons' responses are plain r²SCAN's. The spectrum is of independent electrons on a finer mesh, with the empty bands raised by HSE06's shift. Tauc's line is fitted where α is 30,000 to 200,000 per cm, and no gap is given where it ends well below the cells' lowest transitions. The index is at 633 nm, from ε∞ in a finite field, with that spectrum's dispersion.", "check_against_measurements": {"summary": "Against measurements on dense films and bulk glasses of oxides and oxynitrides, this method's mean error, and its root-mean-square error in a change, were: density 1% low and 5% (45 cases); Young's modulus 18% low and 21% (29 cases); index 1% high and 3% (34 cases); dielectric constant κ 3% low and 37% (76 cases); Tauc gap 13% low and 23% (31 cases, and 1 with no value). Over amorphous materials of all sorts, they were 1% high and 2% for 50 bond lengths, and 1% high and 13% for 53 coordination numbers. No formation energy or thermal conductivity was compared.", "properties": {"density": {"bar": "met", "least_change_taken_as_resolved": "12%"}, "Young's modulus": {"bar": "missed, with an error in a change of 21% (23% among films), against a bar of 11% and 64% for predicting no change", "least_change_taken_as_resolved": "26%"}, "refractive index": {"bar": "missed, with an error in a change of 4.1% among films, against a bar of 3.5% and 19% for predicting no change", "least_change_taken_as_resolved": "7%"}, "dielectric constant κ": {"bar": "missed, with an error in a change of 37% (45% among films), against a bar of 15% and 90% for predicting no change", "least_change_taken_as_resolved": "57%"}, "Tauc gap": {"bar": "missed, with an error in a change of 23%, against a bar of 9% and 39% for predicting no change", "least_change_taken_as_resolved": "26%"}, "mean bond length": {"bar": "missed, with an error in a change of 2.7% among films, against a bar of 2% and 22% for predicting no change", "least_change_taken_as_resolved": "4%"}, "mean coordination number": {"bar": "missed, with an error in a change of 13% (15% among films), against a bar of 10% and 69% for predicting no change", "least_change_taken_as_resolved": "17%"}}}, "known_limit": "In the comparison with measurements, five of nine films with much La or Zr had a calculated κ of 1.6 to 1.8 times the measured one, though two of LaLuO₃ had a third too little. So a rise in κ that comes from adding either may not be real.", "atoms_in_the_cell": {"Hf": 6, "La": 8, "O": 64, "Zr": 20}, "density_g_per_cm3": 6.405, "youngs_modulus_gpa": 123.061, "mean_coordination": 6.706, "mean_bond_length_angstrom": 2.236, "formation_energy_ev_per_atom": -3.711, "static_dielectric_constant": 22.141, "refractive_index": 2.139, "tauc_gap_ev": 5.265, "bulk_modulus_gpa": 106.827, "shear_modulus_gpa": 47.041, "electronic_dielectric_constant": 4.428, "hse06_gap_between_levels_at_gamma_ev": 4.962, "failures": [], "structure_from_the_learned_potential": {"cubic_cell_side_angstrom": 10.964, "positions_angstrom": {"Hf": [[3.517, 10.953, 10.845], [4.032, 7.984, 1.552], [7.917, 6.604, 6.287], [7.146, 7.321, 2.353], [7.99, 7.408, 9.914], [0.79, 1.438, 4.144]], "La": [[3.795, 5.873, 7.311], [10.794, 6.479, 1.956], [6.092, 4.141, 4.601], [8.523, 1.293, 2.674], [9.012, 9.305, 4.474], [5.516, 2.318, 8.792], [2.494, 10.339, 7.31], [10.635, 5.502, 8.693]], "O": [[0.201, 8.124, 3.801], [0.32, 9.05, 6.371], [8.167, 4.57, 5.726], [1.512, 4.304, 1.813], [8.509, 8.571, 6.637], [10.887, 8.843, 1.164], [3.976, 6.674, 10.88], [6.713, 2.443, 6.5], [9.032, 2.584, 0.629], [8.057, 7.133, 4.19], [2.721, 3.547, 7.642], [3.045, 9.065, 3.413], [5.253, 4.594, 8.587], [5.427, 0.083, 10.166], [8.494, 6.381, 8.179], [2.897, 6.76, 5.017], [5.874, 6.61, 5.839], [9.25, 4.858, 2.881], [10.036, 2.493, 5.132], [1.474, 6.514, 7.437], [4.347, 4.166, 2.841], [7.605, 9.381, 2.542], [5.189, 7.389, 3.132], [2.572, 6.545, 2.115], [6.319, 0.912, 1.914], [0.106, 1.627, 10.248], [6.461, 3.334, 0.023], [0.7, 5.513, 4.188], [1.915, 3.121, 4.336], [2.726, 1.144, 9.403], [4.61, 9.976, 1.554], [8.538, 0.051, 0.499], [10.802, 2.28, 2.565], [10.61, 10.763, 3.658], [6.445, 5.523, 1.637], [0.744, 9.931, 8.899], [4.842, 1.798, 4.354], [1.353, 3.973, 10.055], [3.825, 1.46, 1.331], [1.151, 6.669, 10.501], [9.443, 0.391, 7.939], [3.919, 4.36, 5.448], [2.369, 9.313, 0.744], [7.877, 2.218, 8.807], [6.012, 7.227, 9.039], [8.041, 0.572, 5.248], [7.382, 9.345, 9.771], [2.588, 0.5, 4.885], [8.637, 7.071, 0.977], [4.314, 1.162, 6.986], [1.878, 0.474, 2.542], [4.147, 8.541, 6.885], [7.137, 3.21, 2.706], [6.262, 10.384, 7.366], [1.357, 1.49, 6.753], [6.051, 8.099, 0.719], [4.103, 4.027, 0.084], [7.614, 5.424, 10.27], [10.101, 4.831, 0.303], [10.083, 6.169, 6.039], [5.212, 10.053, 4.555], [10.329, 3.222, 7.896], [3.567, 9.444, 9.362], [9.955, 8.081, 9.43]], "Zr": [[3.142, 2.439, 5.91], [1.135, 9.57, 2.652], [9.958, 9.413, 7.838], [0.138, 3.116, 0.747], [8.748, 2.106, 6.861], [0.89, 8.623, 10.408], [9.107, 1.217, 9.999], [5.306, 2.827, 1.584], [2.714, 4.955, 3.671], [6.03, 0.563, 5.774], [1.29, 2.426, 8.576], [5.513, 9.189, 8.74], [2.532, 5.229, 0.321], [6.673, 10.151, 0.799], [8.111, 4.44, 1.037], [0.868, 7.137, 5.593], [9.933, 4.489, 4.685], [5.599, 5.398, 10.384], [3.911, 0.242, 3.212], [4.511, 8.138, 4.919]]}}, "structure_relaxed_by_dft": {"cubic_cell_side_angstrom": 10.926, "positions_angstrom": {"Hf": [[3.492, 10.905, 10.799], [4.013, 7.948, 1.527], [7.884, 6.567, 6.291], [7.124, 7.3, 2.36], [7.959, 7.4, 9.913], [0.786, 1.422, 4.182]], "La": [[3.797, 5.875, 7.299], [10.782, 6.449, 1.96], [6.074, 4.154, 4.573], [8.505, 1.284, 2.674], [8.984, 9.265, 4.483], [5.435, 2.315, 8.756], [2.466, 10.306, 7.283], [10.586, 5.48, 8.702]], "O": [[0.201, 8.096, 3.795], [0.279, 9.029, 6.35], [8.152, 4.508, 5.749], [1.509, 4.289, 1.813], [8.446, 8.532, 6.623], [10.855, 8.802, 1.153], [3.966, 6.642, 10.825], [6.633, 2.449, 6.461], [9.006, 2.573, 0.628], [8.024, 7.087, 4.185], [2.771, 3.5, 7.626], [3.042, 9.037, 3.387], [5.257, 4.591, 8.547], [5.402, 0.077, 10.114], [8.454, 6.367, 8.173], [2.877, 6.769, 5.005], [5.848, 6.572, 5.812], [9.212, 4.839, 2.886], [10.013, 2.469, 5.13], [1.472, 6.513, 7.442], [4.322, 4.161, 2.805], [7.575, 9.347, 2.546], [5.173, 7.363, 3.109], [2.569, 6.526, 2.106], [6.268, 0.897, 1.927], [0.107, 1.61, 10.207], [6.459, 3.316, 0.012], [0.702, 5.493, 4.194], [1.912, 3.103, 4.309], [2.719, 1.124, 9.34], [4.602, 9.928, 1.522], [8.513, 0.057, 0.509], [10.756, 2.274, 2.582], [10.569, 10.725, 3.651], [6.41, 5.506, 1.629], [0.712, 9.912, 8.869], [4.804, 1.806, 4.333], [1.369, 3.946, 10.009], [3.803, 1.454, 1.303], [1.143, 6.621, 10.494], [9.408, 0.421, 7.896], [3.898, 4.366, 5.418], [2.363, 9.273, 0.747], [7.818, 2.225, 8.764], [5.991, 7.209, 9.005], [8.009, 0.591, 5.218], [7.397, 9.342, 9.701], [2.581, 0.467, 4.865], [8.616, 7.024, 0.993], [4.28, 1.111, 6.95], [1.873, 0.487, 2.525], [4.152, 8.527, 6.868], [7.105, 3.202, 2.701], [6.275, 10.362, 7.333], [1.335, 1.51, 6.675], [6.064, 8.064, 0.68], [4.107, 3.979, 0.053], [7.614, 5.403, 10.234], [10.084, 4.802, 0.303], [10.032, 6.152, 6.026], [5.212, 10.016, 4.512], [10.3, 3.226, 7.884], [3.536, 9.386, 9.337], [9.923, 8.04, 9.418]], "Zr": [[3.154, 2.43, 5.868], [1.128, 9.545, 2.641], [9.882, 9.395, 7.834], [0.15, 3.082, 0.76], [8.672, 2.136, 6.826], [0.9, 8.58, 10.356], [9.058, 1.23, 9.953], [5.293, 2.818, 1.571], [2.702, 4.943, 3.663], [6.001, 0.56, 5.739], [1.285, 2.42, 8.53], [5.492, 9.167, 8.691], [2.538, 5.19, 0.313], [6.654, 10.12, 0.792], [8.097, 4.429, 1.04], [0.852, 7.122, 5.594], [9.913, 4.457, 4.682], [5.604, 5.374, 10.347], [3.907, 0.243, 3.176], [4.488, 8.119, 4.889]]}}, "run_times": ["melt and quench on the learned potential PET-MAD-S 1.6 (with VASP's single points, to correct its pressure), 6 runs (98 to 103 atoms): 5,036 to 7,458 s each on 4 vCPUs (AMD EPYC, Intel Xeon).", "r²SCAN+rVV10 relaxation in VASP, 6 runs (98 to 103 atoms): 370 to 1,302 s each on 16 vCPUs (AMD EPYC, Intel Xeon).", "r²SCAN response to a field in VASP, 4 runs (98 to 103 atoms): 2,287 to 4,194 s each on 16 vCPUs (AMD EPYC, Intel Xeon).", "r²SCAN+rVV10 force constants in VASP, 4 runs (98 to 103 atoms): 674 to 1,115 s each on 16 vCPUs (AMD EPYC, Intel Xeon).", "r²SCAN+rVV10 elastic constants in VASP, 6 runs (98 to 103 atoms): 945 to 2,199 s each on 16 vCPUs (AMD EPYC, Intel Xeon).", "HSE06 levels in VASP, 4 runs (98 to 103 atoms): 312 to 545 s each on 16 vCPUs (AMD EPYC).", "r²SCAN optical spectrum in VASP, 4 runs (98 to 103 atoms): 688 to 1,455 s each on 16 vCPUs (AMD EPYC, Intel Xeon)."]}